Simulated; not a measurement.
{"formula": "NiCu", "space_group": "C2/m", "property": "magnetic ground state among collinear orders", "method": {"name": "r²SCAN", "program": "dft", "known_error": "On metals of V to Ni other than oxides and halides in our tests, it told rightly whether a magnet has a net moment or is an antiferromagnet in 82 of 96, made strong magnets' net moments 14% too large on average, and gave moments to 13 of 22 that have no magnetic order. Its competing phases and elements may have used one too. Put on one zero, their energies agreed within 0.13 meV per atom in nine of ten, but about one magnetic run in fifty ended in another state."}, "notes": ["The moments are spins alone, and a site's is that within a sphere whose radius is about 0.4 of its atom's shortest bond.", "Plain r²SCAN's moments in the antiferromagnetic metals that we tested were about right where the measured ones are large, but 1 to 2 μB too high where those are about 2 μB or less. Plain r²SCAN also gives moments, small or large, to many metals that have no magnetic order."], "caution": "Some of these results are doubtful; see the notes after them.", "values": {"magnetic_order": "antiferromagnetic", "kind_of_order_is_decided_in_this_method": true, "net_moment_μB_per_formula_unit": 0.0, "site_moments_μB": {"Ni": [0.48, -0.48]}, "list_of_orders": [{"order": "the ground state's order (spins opposed in none of the Ni–Ni pairs at 2.50 Å and all at 3.62 Å)", "energy_meV_per_magnetic_atom": -4.4}, {"order": "parallel spins", "energy_meV_per_magnetic_atom": 0}, {"order": "spins opposed in all of the Ni–Ni pairs at 2.50 Å and none at 3.62 Å (0.3 μB on Ni)", "energy_meV_per_magnetic_atom": 10.9}, {"order": "spins opposed in all of the Ni–Ni pairs at 2.50 Å and all at 3.62 Å (0.4 μB on Ni)", "energy_meV_per_magnetic_atom": 10.9}]}, "structure": {"cell": {"a": 9.123, "b": 2.48, "c": 4.327, "beta": 116.84}, "sites": [["Ni", "4i", 0.1282, 0, 0.463], ["Cu", "4i", 0.3766, 0, 0.0436]], "relaxed_in": "r²SCAN", "starting_structure": "a calculated one from the Alexandria database"}, "ground_state": {"method": "r²SCAN", "program": "dft", "energy_above_hull_meV_per_atom": 65}, "notes_on_the_results": {"notes": ["By their coarse meshes of k-points, the list's energies can be several meV off.", "Another structure of this formula, one from the Materials Project in space group R-3m, lies 26 meV per atom below the crystal.", "Spins are parallel out to 3.52 Å, and opposed in all of the Ni–Ni pairs at 3.61 Å and in none at 4.27 Å. The spins form alternating (001) layers, 3.9 Å apart. DFT often gives a metal weak moments that the real one lacks, so this one's may not be real.", "This is the lowest state found from 14 collinear starts. The list's distances and energies, per Ni, are from rougher runs with fewer k-points, on the structure relaxed from parallel spins. With the two compared states relaxed and with the full k-points, this state lies 4.4 meV per Ni below parallel spins. The list leaves out the state without moments, which lies at +15.0."]}}